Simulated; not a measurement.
{"formula": "Ti2VO3(PO4)", "space_group": "P1", "property": "dielectric response", "method": {"name": "r²SCAN+U (U = 1.4 eV on Ti and 1 eV on V) finite displacements for the vibrations and the Born charges, by forces and Berry phases, and HSE06 perturbation theory for the electronic permittivity, at 0 K, in its magnetic order", "program": "dft", "known_error": "In our tests of this method on magnetic insulators in which HSE06 gave a value, most of them with a U, the electronic permittivity was typically 5% from the measured one (12 crystals, whose mean errors reached 10%), and the static one typically 7% (15, many measured at room temperature, whose mean errors reached 21%)."}, "notes": ["Perturbation theory here doesn't take r²SCAN with spin, so the electronic permittivity is HSE06's, on the same structure.", "The indices and the reflectance, at normal incidence, hold well below the gap and above the vibrations, and the polarisability is by Clausius and Mossotti's relation. A single permittivity is a mean over directions, and the single index and the reflectance follow from the mean electronic permittivity. The principal indices are listed lowest first, and the birefringence is their spread.", "Tensors have x along a and y in the plane of a and b, and a Born tensor is that of the atom at its site's listed position, with a row for each direction of the field. An element's sites are numbered in the structure's order.", "The listed frequencies are harmonic, at Γ and transverse, with each degenerate set given once. Stability away from Γ wasn't calculated.", "The static permittivity is for a cell that keeps its shape, so it leaves out any part from a piezoelectric strain.", "The remaining notes are on the crystal's structure and ground state.", "In our tests on oxides, the gap in r²SCAN with a U missed measured ones by 0.5 eV on average, and was about as often too wide as too narrow.", "r²SCAN+U can choose the wrong magnetic order, or give one to a crystal that really has none.", "With a U, an order of the d orbitals can distort a crystal far more than it really does."], "caution": "Some of these results are doubtful; see the notes after them.", "structure": {"cell": {"a": 4.878, "b": 5.327, "c": 5.385, "alpha": 106.62, "beta": 97.4, "gamma": 97.36}, "sites": [["Ti", "1a", 0, 0, 0], ["Ti", "1a", 0.392, 0.568, 0.9552], ["V", "1a", 0.4057, 0.9381, 0.572], ["P", "1a", 0.8146, 0.476, 0.4774], ["O", "1a", 0.0729, 0.675, 0.6699], ["O", "1a", 0.2, 0.8309, 0.1857], ["O", "1a", 0.214, 0.2047, 0.8417], ["O", "1a", 0.6297, 0.6276, 0.3385], ["O", "1a", 0.6302, 0.8616, 0.8862], ["O", "1a", 0.6463, 0.3296, 0.6298], ["O", "1a", 0.9483, 0.289, 0.2767]], "relaxed_in": "r²SCAN+U (U = 1.4 eV on Ti and 1 eV on V)", "starting_structure": "a calculated one from the Open Quantum Materials Database"}, "values": {"static_permittivity": 11.3, "electronic_permittivity": 4.09, "ionic_permittivity": 7.25, "refractive_index": 2.02, "principal_refractive_indices": [1.949, 2.004, 2.11], "birefringence": 0.16, "reflectance_below_the_gap": 0.114, "electronic_polarisability_Å3_per_formula_unit": 15.9, "static_permittivity_tensor": [[13.4, 1.3, -0.21], [1.3, 11.0, 1.13], [-0.21, 1.13, 9.67]], "electronic_permittivity_tensor": [[4.24, 0.03, 0.3], [0.03, 4.02, 0.01], [0.3, 0.01, 4.01]], "born_charges_e": [{"site": "Ti1", "mean": 4.89, "tensor": [[5.58, -0.07, 0.32], [0.4, 4.78, 0.1], [0.08, 0.68, 4.32]]}, {"site": "Ti2", "mean": 4.02, "tensor": [[3.88, 1.02, -0.19], [0.57, 5.08, 0.55], [0.06, 0.28, 3.09]]}, {"site": "V", "mean": 1.88, "tensor": [[1.64, 0.08, -0.22], [0.08, 2.03, -0.07], [-0.2, 0.35, 1.97]]}, {"site": "P", "mean": 4.16, "tensor": [[4.14, -0.18, -0.04], [-0.34, 3.91, 0.4], [-0.2, 0.18, 4.44]]}, {"site": "O1", "mean": -2.07, "tensor": [[-2.17, -0.4, -0.55], [-0.41, -1.88, -0.57], [-0.47, -0.5, -2.15]]}, {"site": "O2", "mean": -2.17, "tensor": [[-2.31, 1.39, -0.49], [1.13, -1.99, 0.27], [-0.21, 0.16, -2.2]]}, {"site": "O3", "mean": -2.44, "tensor": [[-2.03, -1.24, 0.62], [-1.49, -3.85, 0.09], [0.45, -0.25, -1.43]]}, {"site": "O4", "mean": -1.92, "tensor": [[-1.86, 0.75, -0.53], [0.78, -1.79, 0.28], [-0.44, 0.32, -2.11]]}, {"site": "O5", "mean": -2.37, "tensor": [[-3.39, -1.53, -0.47], [-1.1, -2.19, 0.16], [-0.79, -0.26, -1.53]]}, {"site": "O6", "mean": -1.78, "tensor": [[-1.64, -0.54, 0.53], [-0.48, -2.07, 0.14], [0.6, 0.23, -1.63]]}, {"site": "O7", "mean": -2.2, "tensor": [[-1.83, 0.72, 1.01], [0.86, -2.02, -1.35], [1.1, -1.2, -2.76]]}], "infrared_active_frequencies_cm-1": [108, 149, 175, 185, 195, 218, 238, 244, 265, 280, 303, 325, 363, 372, 387, 418, 427, 442, 497, 514, 550, 554, 627, 648, 690, 747, 919, 983, 1044, 1093], "permittivity_that_each_adds": [0.65, 0.26, 0.5, 0.06, 0.01, 0.03, 0.12, 0.07, 0.91, 0.16, 0.41, 0.62, 0.27, 0.17, 0.24, 0.05, 0.15, 0.23, 0.45, 0.1, 0.02, 0.15, 0.5, 0.26, 0.39, 0.04, 0.1, 0.08, 0.1, 0.16], "other_optical_frequencies_cm-1": [], "highest_polar_longitudinal_frequency_cm-1": 1178}, "ground_state": {"method": "r²SCAN+U", "program": "dft", "energy_above_hull_meV_per_atom": 57, "magnetic_order": "antiferromagnetic"}, "notes_on_the_results": {"notes": ["Of the 7.25 that the ions add to the mean permittivity, 0.91 comes from the vibration at 265 cm⁻¹ (kinetic energy 56% O, 21% V and 19% Ti), 0.65 from that at 108 cm⁻¹ (70% O and 21% Ti) and 0.62 from that at 325 cm⁻¹ (73% O and 26% Ti). The polar vibrations' mean frequency, weighted by what each adds and taken over inverse squares, is 238 cm⁻¹.", "The lowest optical vibration's kinetic energy is 70% O and 21% Ti, and the highest one's 73% O and 27% P.", "Where the gap without exact exchange is narrow or closed, as it is here, HSE06's electronic permittivity can be far off.", "For comparison, the crystal was relaxed again and calculated wholly in PBEsol, with a U of 4 eV on Ti and 2.4 eV on V. Its volume there is 0.1% larger. Its gap on the k-mesh is then 1.44 eV. That gives a mean electronic permittivity of 4.68 and a static one of 11.9, with the lowest vibration at 112 cm⁻¹. That relaxation, and any run in PBEsol with phonons or Berry phases, count in this record's times, but not in its values.", "The remaining notes are on the crystal's structure and ground state.", "The crystal's relaxation began in space group Cm with 11 atoms in the primitive cell, and didn't keep that symmetry."]}, "run_times": {"this_property": ["r²SCAN+U finite-difference Γ-point phonons with their ground state (22 atoms, 100 k-points, spin-polarised): 25 min on 16 vCPUs (AMD EPYC).", "r²SCAN+U single point with Berry-phase polarisation, 67 runs (22 atoms, 240 k-points, spin-polarised): 36 to 77 s each on 16 vCPUs (AMD EPYC), summing to 55 min.", "HSE06 single point (22 atoms, 32 k-points, spin-polarised): 5.3 min on 16 vCPUs (AMD EPYC).", "HSE06 DFPT permittivity and Born charges with their ground state (22 atoms, 32 k-points, further k-points of its own for the field's response, spin-polarised): 5.4 min on 32 vCPUs (AMD EPYC).", "PBEsol+U single point, 4 runs (22 atoms, spin-polarised): from 7 s (24 k-points, light settings) to 24 s (40 k-points) on 4 vCPUs (AMD EPYC), summing to 58 s.", "PBEsol+U single point (22 atoms, 160 k-points, spin-polarised): 16 s on 16 vCPUs (AMD EPYC).", "PBEsol+U search for the lowest filling of the orbitals, 2 runs (22 atoms, 12 k-points, spin-polarised, light settings): 9 to 39 s each on 4 vCPUs (AMD EPYC).", "PBEsol+U relaxation (22 atoms, 40 k-points, spin-polarised, 6 steps): 15 s on 16 vCPUs (AMD EPYC).", "PBEsol+U single point with band energies, 2 runs (22 atoms, 160 k-points, spin-polarised): 20 s (bands at 53 k-points) and 40 s (bands at 156 k-points) on 16 vCPUs (AMD EPYC).", "PBEsol+U DFPT Γ-point phonons, permittivity and Born charges with their ground state (22 atoms, 100 k-points, further k-points of its own for the field's response, spin-polarised): 2.4 min on 16 vCPUs (AMD EPYC).", "Together these used 27 vCPU-hours."]}}